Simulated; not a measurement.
{"formula": "C13H15N3O2", "space_group": "P2_1/m", "property": "Bader charges", "method": {"name": "r²SCAN+rVV10, with Bader's analysis of the density", "program": "our DFT code", "known_error": "In our tests on over 100 crystals, our DFT code's and VASP's mean charges of an element differed by 0.01 e in the median, and by about 0.3 e at most, in perchlorates, where our DFT code's match a calculation with all the electrons."}, "notes": ["Sites are numbered by element in the order of the structure's list, and are given only where an element's atoms differ by 0.05 e or more.", "A Bader charge is not an oxidation state: in a salt it's usually smaller, and in an alloy it also counts how the atoms share the space.", "Our own script averages the atoms' charges, and gives any maximum of the density on a bond between two like atoms of a non-metal or metalloid to those atoms."], "caution": "The crystal's structure or ground state is in some doubt; see the notes after the results.", "values": {"mean_charges_e": {"C": 0.34, "H": 0.04, "O": -1.2, "N": -0.88}, "charges_of_unlike_sites_e": {"C1": -0.01, "C2": -0.04, "C3": -0.04, "C4": 1.45, "C5": 1.47, "C6": -0.05, "C7": -0.04, "C8": -0.01, "C9": 0.31, "C10": 0.36, "C11": 0.33, "H1": 0.08, "H2": 0.12, "H3": 0.08, "H4": 0.09, "H5": 0.03, "H6": 0.02, "H7": -0.01, "H8": 0.03, "H9": 0.03, "H10": 0.04, "N1": -0.88, "N2": -0.69, "N3": -1.08}, "mean_basin_volumes_Å3": {"C": 8.5, "H": 6.6, "O": 19.7, "N": 11.1}}, "structure": {"cell": {"a": 8.341, "b": 6.548, "c": 10.625, "beta": 101.81}, "sites": [["C", "2e", 0.0289, 0.25, 0.3454], ["C", "2e", 0.0464, 0.25, 0.5757], ["C", "2e", 0.12, 0.25, 0.4695], ["C", "2e", 0.177, 0.25, 0.6934], ["C", "2e", 0.3, 0.25, 0.5151], ["C", "2e", 0.7846, 0.25, 0.4364], ["C", "2e", 0.8587, 0.25, 0.3299], ["C", "2e", 0.878, 0.25, 0.5612], ["C", "2e", 0.8971, 0.25, 0.0227], ["C", "4f", 0.3098, 0.5674, 0.1216], ["C", "4f", 0.4866, 0.5641, 0.1932], ["H", "2e", 0.0887, 0.25, 0.2641], ["H", "2e", 0.6526, 0.25, 0.4243], ["H", "2e", 0.7825, 0.25, 0.234], ["H", "2e", 0.8189, 0.25, 0.643], ["H", "2e", 0.9799, 0.25, 0.9542], ["H", "4f", 0.0778, 0.6138, 0.9171], ["H", "4f", 0.2286, 0.5578, 0.1917], ["H", "4f", 0.2859, 0.0665, 0.0589], ["H", "4f", 0.4314, 0.0519, 0.8752], ["H", "4f", 0.4946, 0.5665, 0.7417], ["O", "2e", 0.1649, 0.25, 0.8053], ["O", "2e", 0.4054, 0.25, 0.4521], ["N", "2e", 0.3256, 0.25, 0.6502], ["N", "2e", 0.4818, 0.25, 0.7283], ["N", "2e", 0.7257, 0.25, 0.9577]], "relaxed_in": "r²SCAN+rVV10", "starting_structure": "a measured one from the Crystallography Open Database"}, "ground_state": {"method": "r²SCAN+rVV10", "program": "our DFT code", "energy_above_hull_meV_per_atom": 215, "magnetic_order": "none"}, "notes_on_the_results": {"notes": ["The remaining notes are on the crystal's structure and ground state.", "Its volume ends 7% smaller than in the measured structure from which it began. The calculation leaves out thermal and zero-point expansion.", "In our tests on crystals of molecules, so narrow a gap in r²SCAN+rVV10 was typically 25 to 40% narrower than HSE06's, which may itself be too narrow."]}, "run_times": {"this_property": ["Our DFT code, r²SCAN+rVV10 single point with Bader charges (66 atoms, 72 k-points): 38 s on 16 vCPUs (Intel Xeon)."]}}